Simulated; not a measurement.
{"material": "amorphous TiO₂", "defect": "Cu in place of Ti", "method": "These results are calculated by density functional theory, in the hybrid HSE06 unless a key names another functional. The film is modelled by 6 periodic cells, with no surface, which were chosen from 8 for a low energy and a wide gap. First the learned potential PET-MAD-S 1.6 quenched them from the melt at about 50 K/ps, with springs to keep hot anions from pairing. r²SCAN then aged each by keeping whichever of over 100 local disturbances lowered it, and r²SCAN+rVV10 relaxed it to zero stress. Plain r²SCAN then relaxed its atoms once more. Each site is a random Ti atom of a cell. The film only relaxes about the defect, and isn't melted or annealed with it, so an impurity that was there during growth may be bonded otherwise. Our plane-wave PAW DFT code relaxed each charge at fixed volume and spin, first in r²SCAN (500 eV) from distorted starts and from the neighbouring charges' structures, and then in HSE06 (450 eV) from the best of those, at Γ. Spin–orbit coupling and zero-point motion are left out. Charged cells have Kumagai and Oba's correction, and vertical levels that of Gake et al., both in our own code, with the film's dielectric constants from perturbation theory in r²SCAN, at Γ in one to three of its cells.", "known_error": "In our tests, mostly on vacancies, H and main-group guests in oxides and nitrides, a site's thermodynamic level in HSE06 moved by 0.05 eV in VASP at the same structures (root mean square), by 0.2 in a cell four times as large, and by 0.2 with 60% more starts, which moved a mean of six sites by 0.1. Most hardly moved, and a few by 1 eV or more. Those starts moved HSE06's vertical levels by 0.4 eV, and formation energies in both HSE06 and r²SCAN by 0.2, apart from two sites in Si₃N₄. Where we compared them, HSE06's gaps of such cells lay from about 1.5 eV under measured ones (SiO₂ and AlN) to about 1 over (Nb₂O₅), so whether a level near an edge is in a real film's gap isn't settled.", "check_against_measurements": "In HSE06, eleven vertical levels in amorphous oxides were 0.9 eV from measured absorption, photoemission and detrapping energies (root mean square), which misses our bar of 0.6, though an absorption also has the attraction that these leave out. The error in a change was 1.2 eV, against 2.1 for predicting none. HSE06's thermodynamic levels in two silicate glasses failed against redox potentials in melts: under 80% of pairs were in order, and changes were worse than predicting none. A melt compensates each charge and these cells don't, and the errors follow the defect's charge, by about 1 eV for each unit.", "definitions": "A level is the Fermi level at which two relaxed charges are equal in energy, whatever barrier lies between them. A vertical level keeps the atoms of its first charge, and has no attraction between electron and hole. Each method's edges are its own highest filled and lowest empty levels of the same cell with nothing added. They can be tail states, and they and the film's own traps can lie on the miscoordinated atoms that a fast quench leaves. U is the level at which a charge gains an electron less that at which it loses one. It is given only at sites where every carrier is on or beside the defect, and the spin on the Cu changes in both steps with no bond between anions made or broken, so its mean needn't be the difference of the mean levels. A carrier counts as spread if under about half of it lies in a sphere of 15 atoms' volume. So small a cell can't hold a shallow, hydrogen-like state. A state with no unpaired electron is spin-restricted. Each method has its own state of each charge, which is the lowest that it found, except that one with a spread carrier has to be 0.7 eV lower to count, and one with a carrier trapped elsewhere 0.5 eV. Charges that weren't tried can be lower, as the film itself can trap further carriers. A bond is any contact within 0.45 Å of the covalent radii's sum that no third atom bridges at over 80°. Formation energies have the Fermi level at the method's own valence edge, and exchange atoms with fcc Cu and ω-Ti. They leave out what the glass itself gained, where undoing the defect shows a gain. If the Cu held all the change, its formal valence would be the charge plus 4. An atom's spin or share is that in its Voronoi cell.", "charges_tried": ["0", "−1", "−2", "−3"], "site": "2 of 6", "place_angstrom": [8.02, 9.75, 6.44], "bonds_of_the_Ti_that_was_there_in_r2scan": "O at 1.82, O at 1.91, O at 1.91, O at 2.03, O at 2.10, O at 2.14 Å", "the_host_cells_atoms_by_number_of_bonds_in_r2scan": {"O": {"2": 16, "3": 46, "4": 10}, "Ti": {"5": 8, "6": 26, "7": 2}}, "structure_before_relaxing_made_from_the_r2scan_host": {"lattice_angstrom": [[10.793, -0.065, -0.27], [-0.067, 10.968, -0.284], [-0.276, -0.288, 10.715]], "positions_angstrom": {"O1": [7.68, 6.9, 1.8], "O2": [7.91, 8.21, 5.47], "O3": [10.62, 1.47, -0.19], "O4": [2.48, 8.18, 9.56], "O5": [7.06, 0.1, 5.81], "O6": [9.34, 9.24, 10.44], "O7": [0.48, 2.34, 2.52], "O8": [8.64, 2.74, 4.87], "O9": [9.69, 10.28, 5.7], "O10": [10.11, 0.92, 4.14], "O11": [2.57, 9.88, 7.36], "O12": [8.84, 8.46, 7.78], "O13": [8.07, 4.98, 10.7], "O14": [4.33, 8.24, 6.93], "O15": [4.32, 9.82, 9.29], "O16": [4.97, 2.05, 4.67], "O17": [9.86, 8.01, 3.84], "O18": [8.25, 10.81, 8.24], "O19": [2.88, 0.3, 4.16], "O20": [3.62, 3.24, 7.32], "O21": [2.43, 6.11, 8.13], "O22": [8.29, 9.58, 2.93], "O23": [10.29, 6.23, 5.7], "O24": [3.7, 8.66, 4.06], "O25": [3.19, 6.56, 1.28], "O26": [7.42, 1.4, 3.32], "O27": [0.3, 3.58, 5.52], "O28": [8.16, 3.48, 1.76], "O29": [2.38, 2.29, 10.95], "O30": [8.43, 4.74, 6.47], "O31": [6.6, 2.62, 6.76], "O32": [1.12, 6.57, 0.01], "O33": [5.7, 4.17, 8.3], "O34": [7.05, 7.51, 9.61], "O35": [1.03, 5.68, 3.93], "O36": [1.36, 1.11, 6.26], "O37": [6.39, 9.19, 7.71], "O38": [5.96, 7.65, 3.84], "O39": [5.81, 10.2, 2.46], "O40": [5.01, 2.38, 9.98], "O41": [9.69, 2.17, 7.36], "O42": [9.18, 0.67, 1.75], "O43": [7.97, 2.4, 9.58], "O44": [7.0, 10.34, -0.1], "O45": [4.77, 6.48, 9.31], "O46": [5.75, 0.61, 8.55], "O47": [2.72, 3.16, 4.46], "O48": [0.59, 8.34, 7.14], "O49": [8.39, 5.83, 3.86], "O50": [1.73, 4.38, 1.92], "O51": [5.93, 4.85, 0.42], "O52": [4.22, 0.58, 0.74], "O53": [0.42, 10.17, 2.49], "O54": [2.4, 7.18, 5.72], "O55": [1.58, -0.3, 0.36], "O56": [0.13, 0.1, 8.54], "O57": [4.55, 3.57, 2.22], "O58": [5.46, 7.79, 1.02], "O59": [10.3, 5.99, 1.4], "O60": [1.02, 9.45, 4.84], "O61": [9.71, 6.04, 8.53], "O62": [3.93, 5.65, 4.1], "O63": [3.25, 9.34, 1.69], "O64": [4.84, 5.87, 6.65], "O65": [3.21, 4.57, 9.9], "O66": [4.19, 0.79, 6.79], "O67": [9.92, 4.03, 3.16], "O68": [1.45, 7.81, 3.03], "O69": [10.62, 3.69, 10.07], "O70": [6.11, 4.32, 4.86], "O71": [7.11, 6.44, 7.26], "O72": [6.73, 1.64, 0.95], "Ti73": [6.8, 1.71, 5.08], "Ti74": [9.37, 1.26, 8.88], "Ti75": [3.12, 1.49, 5.43], "Ti76": [2.88, 6.72, -0.52], "Ti77": [1.0, 2.9, 0.78], "Ti78": [0.69, 7.38, 4.84], "Ti79": [9.46, 4.66, 4.98], "Ti80": [4.55, 10.14, 7.52], "Ti81": [5.34, 11.38, 10.14], "Ti82": [0.75, 10.3, 6.89], "Ti83": [3.88, 4.9, 8.06], "Ti84": [4.17, 7.09, 5.09], "Ti85": [10.0, 9.93, 3.7], "Ti86": [7.85, 7.73, 3.62], "Ti87": [5.73, 7.37, 8.01], "Ti88": [4.15, 3.65, 0.41], "Ti89": [9.19, 2.19, 3.0], "Ti90": [4.51, 3.84, 3.96], "Ti91": [1.5, 6.31, 1.97], "Ti92": [6.54, 4.63, 6.6], "Ti93": [3.15, 10.07, -0.01], "Ti94": [9.02, 6.75, 7.08], "Ti95": [10.62, 10.78, 0.53], "Ti96": [1.13, 3.84, 3.64], "Ti97": [7.22, 3.37, 0.14], "Ti98": [9.9, 5.3, 10.18], "Ti99": [4.94, 8.68, 2.54], "Ti100": [7.38, 0.04, 2.01], "Ti101": [5.18, 2.3, 7.91], "Ti102": [2.29, 7.95, 7.55], "Ti103": [6.54, 6.63, 0.21], "Ti104": [10.45, 1.89, 5.76], "Ti105": [2.18, 9.62, 3.31], "Ti106": [7.88, 9.18, 9.34], "Ti107": [8.73, 5.3, 2.02], "Cu108": [8.02, 9.75, 6.44]}}, "gap_in_hse06_ev": 4.27, "gap_in_r2scan_ev": 3.01, "levels": [{"charges": "0/−1", "above_valence_edge_in_hse06_ev": 2.11, "below_conduction_edge_in_hse06_ev": 2.16, "above_valence_edge_in_r2scan_ev": 0.66}, {"charges": "−1/−2", "above_valence_edge_in_hse06_ev": 1.28, "below_conduction_edge_in_hse06_ev": 2.99, "above_valence_edge_in_r2scan_ev": 1.1}, {"charges": "−2/−3", "above_valence_edge_in_hse06_ev": 3.31, "below_conduction_edge_in_hse06_ev": 0.96, "above_valence_edge_in_r2scan_ev": 2.44}, {"charges": "0/−2", "above_valence_edge_in_hse06_ev": 1.69, "below_conduction_edge_in_hse06_ev": 2.58, "above_valence_edge_in_r2scan_ev": 0.88}], "vertical_levels": [{"from_charge": "0", "to_charge": "−1", "above_valence_edge_in_hse06_ev": 3.97, "below_conduction_edge_in_hse06_ev": 0.3}, {"from_charge": "−1", "to_charge": "−2", "above_valence_edge_in_hse06_ev": 2.37, "below_conduction_edge_in_hse06_ev": 1.9}, {"from_charge": "−2", "to_charge": "−1", "above_valence_edge_in_hse06_ev": 0.24, "below_conduction_edge_in_hse06_ev": 4.03}, {"from_charge": "−2", "to_charge": "−3", "above_valence_edge_in_hse06_ev": 4.38, "below_conduction_edge_in_hse06_ev": -0.11, "notes_on_hse06": ["Here it lies within the conduction band."]}, {"from_charge": "−3", "to_charge": "−2", "above_valence_edge_in_hse06_ev": 1.85, "below_conduction_edge_in_hse06_ev": 2.42}], "u_by_charge_in_hse06_ev": {"−2": 2.04}, "states_in_hse06": [{"charge": "0", "unpaired_electrons": 1, "carriers": "on or beside the defect", "lowest_of_the_charges_tried_at_fermi_levels": "below 1.69 eV", "formation_energy_in_r2scan_ev": 9.77, "bonds_of_the_added_Cu": "O at 1.85, O at 1.89, O at 2.06, O at 2.21, O at 2.22 Å", "new_bonds_between_anions": ["O2–O12 at 1.42 Å"], "atoms_with_most_spin": [{"atom": "Cu108", "spin": 0.76}], "other_minima": [{"uncorrected_energy_over_this_in_hse06_ev": 0.76, "unpaired_electrons": 3}, {"uncorrected_energy_over_this_in_hse06_ev": 0.86, "unpaired_electrons": 1}, {"uncorrected_energy_over_this_in_hse06_ev": 1.05, "unpaired_electrons": 1}, {"uncorrected_energy_over_this_in_hse06_ev": 1.14, "unpaired_electrons": 3}, {"uncorrected_energy_over_this_in_hse06_ev": 1.18, "unpaired_electrons": 1}, {"uncorrected_energy_over_this_in_hse06_ev": 1.43, "unpaired_electrons": 3}], "unpaired_electrons_tried_in_either_method": [1, 3], "starts": {"HSE06": 7, "r²SCAN": 19}, "largest_force_ev_per_angstrom": 0.033, "relaxed_positions_of_atoms_that_moved_over_0.15_angstrom": {"O1": [7.8, 6.91, 1.62], "O2": [8.86, 8.4, 6.67], "O5": [6.95, 0.25, 5.75], "O7": [0.79, 2.22, 2.51], "O9": [9.79, 10.59, 5.64], "O10": [10.07, 1.0, 4.01], "O12": [8.96, 8.16, 8.07], "O13": [8.13, 4.82, 10.67], "O17": [9.71, 8.08, 4.09], "O18": [8.35, 10.77, 8.43], "O27": [0.21, 3.5, 5.43], "O28": [8.01, 3.47, 1.78], "O38": [6.33, 7.85, 3.82], "O48": [0.63, 8.47, 7.43], "O49": [8.47, 5.82, 3.72], "O54": [2.2, 7.17, 5.83], "O61": [9.77, 5.73, 8.47], "O67": [9.91, 3.9, 3.03], "O71": [7.08, 6.49, 7.11], "Ti77": [1.15, 2.83, 0.78], "Ti78": [0.6, 7.28, 4.77], "Ti84": [3.91, 7.05, 5.27], "Ti86": [7.99, 7.72, 3.24], "Ti89": [9.0, 2.16, 2.98], "Ti94": [9.03, 6.48, 7.06], "Ti96": [1.11, 3.69, 3.6], "Ti98": [9.94, 5.15, 10.14], "Ti102": [2.28, 8.03, 7.72], "Ti103": [6.41, 6.66, 0.12], "Ti104": [10.42, 1.74, 5.74], "Cu108": [7.96, 10.03, 6.38]}}, {"charge": "−1", "unpaired_electrons": 2, "carriers": "on or beside the defect", "formation_energy_in_r2scan_ev": 10.43, "correction_included_in_hse06_ev": 0.06, "bonds_of_the_added_Cu": "O at 1.95, O at 1.98, O at 2.00, O at 2.02, O at 2.03, O at 2.07 Å", "atoms_with_most_spin": [{"atom": "Cu108", "spin": 1.05}, {"atom": "O12", "spin": 0.27, "from_the_added_atom_angstrom": 2.0, "bonds": "Ti at 1.88, Cu at 1.95, Ti at 1.96 Å"}, {"atom": "O2", "spin": 0.14, "from_the_added_atom_angstrom": 2.0, "bonds": "Ti at 1.80, Cu at 1.98, Ti at 2.19 Å"}, {"atom": "O9", "spin": 0.13, "from_the_added_atom_angstrom": 2.0, "bonds": "Ti at 1.95, Cu at 2.00, Ti at 2.02, Ti at 2.68 Å"}], "other_minima": [{"uncorrected_energy_over_this_in_hse06_ev": 0.27, "unpaired_electrons": 0}, {"uncorrected_energy_over_this_in_hse06_ev": 1.57, "unpaired_electrons": 2, "carriers": "some trapped elsewhere in the film"}], "unpaired_electrons_tried_in_either_method": [0, 2], "starts": {"HSE06": 3, "r²SCAN": 15}, "largest_force_ev_per_angstrom": 0.018, "relaxed_positions_of_atoms_that_moved_over_0.15_angstrom": {"O2": [8.03, 8.04, 5.52], "Cu108": [8.05, 9.71, 6.59]}}, {"charge": "−2", "unpaired_electrons": 1, "carriers": "on or beside the defect", "lowest_of_the_charges_tried_at_fermi_levels": "above 1.69 eV and below 3.31 eV", "formation_energy_in_r2scan_ev": 11.53, "correction_included_in_hse06_ev": 0.18, "bonds_of_the_added_Cu": "O at 1.93, O at 2.00, O at 2.04, O at 2.14, O at 2.31, O at 2.33 Å", "atoms_with_most_spin": [{"atom": "Cu108", "spin": 0.76}], "unpaired_electrons_tried_in_either_method": [1], "starts": {"HSE06": 1, "r²SCAN": 11}, "largest_force_ev_per_angstrom": 0.04, "relaxed_positions_of_atoms_that_moved_over_0.15_angstrom": {"O2": [8.03, 7.77, 5.47], "O18": [8.26, 10.89, 8.58], "O71": [7.08, 6.38, 7.41]}}, {"charge": "−3", "unpaired_electrons": 0, "carriers": "on or beside the defect", "lowest_of_the_charges_tried_at_fermi_levels": "above 3.31 eV", "formation_energy_in_r2scan_ev": 13.97, "correction_included_in_hse06_ev": 0.4, "bonds_of_the_added_Cu": "O at 1.86, O at 1.90, O at 2.35 Å", "other_minima": [{"uncorrected_energy_over_this_in_hse06_ev": 0.48, "unpaired_electrons": 2, "carriers": "some trapped elsewhere in the film"}], "unpaired_electrons_tried_in_either_method": [0, 2], "starts": {"HSE06": 2, "r²SCAN": 14}, "largest_force_ev_per_angstrom": 0.015, "relaxed_positions_of_atoms_that_moved_over_0.15_angstrom": {"O2": [8.05, 7.73, 5.53], "O5": [6.88, 0.22, 5.7], "O7": [0.8, 2.24, 2.48], "O9": [9.93, 10.54, 5.59], "O10": [10.08, 1.0, 3.98], "O12": [8.87, 8.25, 7.98], "O18": [8.29, 10.87, 8.56], "O30": [8.36, 4.78, 6.33], "O37": [6.34, 9.15, 7.9], "O48": [0.6, 8.43, 7.31], "O61": [9.73, 5.81, 8.43], "O67": [9.93, 3.91, 3.07], "O71": [7.07, 6.32, 7.46], "Ti78": [0.67, 7.27, 4.73], "Ti89": [8.96, 2.17, 2.98], "Ti96": [1.1, 3.7, 3.58], "Ti100": [7.42, -0.1, 2.01], "Ti104": [10.41, 1.7, 5.71], "Cu108": [7.47, 9.5, 5.87]}}]}